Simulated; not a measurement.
{"formula": "MnFeSi2", "space_group": "P4/mmm", "property": "optical response and colour of a metal", "method": {"name": "r²SCAN", "program": "dft", "known_error": "In our tests on 21 metals, its reflectance near 633 nm missed the measured one by 4 percentage points in the median, but by 19 to 28 in copper, TiN and AuAl₂, and in an earlier test by 38 in VN."}, "notes": ["The spectrum is that of independent particles, without local fields or spin–orbit coupling. The free electrons' damping isn't calculated, but taken as 0.1 eV. The transitions between bands are smeared by 0.1 eV, and their lifetimes, which would smooth peaks and dips, are left out.", "A reflectance is a flat surface's at normal incidence, and the colour is that of its mirror reflection in daylight. They and ε are means over polarisations. The film is free-standing and has that mean ε, and the sunlight is AM1.5G. The sphere is far smaller than the wavelength, and a value for a range is a mean over photon energy. The dip is the lowest clear local minimum from 390 to 750 nm, and its place is only rough.", "These are the figures of the magnetic order that is given, and can change much with that order. The plasma energy and colour can be far off if the moments are false.", "The lowest plasmon is taken as the first energy at which ε₁ rises through zero with an ε₂ under 2, or under 5 if that zero is sharp.", "The remaining notes are on the crystal's structure and ground state.", "r²SCAN puts the magnetic metals Cr, Fe and Co too low in energy beside many of their compounds, so one that has been made can seem unstable, most of all where that element is among its competing phases.", "r²SCAN can give a metal moments that are too large, or that the real one lacks, and can choose the wrong order."], "caution": "The crystal's structure or ground state is in some doubt; see the notes after the results.", "structure": {"cell": {"a": 2.748, "c": 5.508}, "sites": [["Mn", "1a", 0, 0, 0], ["Fe", "1b", 0, 0, 0.5], ["Si", "2h", 0.5, 0.5, 0.251]], "relaxed_in": "r²SCAN", "starting_structure": "a calculated one from the Alexandria database"}, "values": {"unscreened_plasma_energy_of_free_electrons_eV": 5.33, "least_unscreened_plasma_energy_over_polarisations_eV": 5.14, "polarisation_of_plasmon_and_onset": "none, as they are those of the mean ε", "lowest_plasmon_eV": null, "interband_onset_eV": null, "reflectance_percent": {"450 nm": 50, "550 nm": 43, "633 nm": 39, "650 nm": 39}, "permittivity_at_633_nm": {"ε1": 8.1, "ε2": 11}, "dip_in_reflectance": {"wavelength_nm": 660, "reflectance_percent": 38}, "interband_ε2": {"0.5 eV": 11, "0.75 eV": 7.0, "1 eV": 9.2, "1.25 eV": 11, "1.5 eV": 14, "2 eV": 11, "3 eV": 15, "5 eV": 6.3}, "colour_CIELAB": {"L*": 71, "a*": -2, "b*": -8, "C*": 8}, "sunlight_absorbed_by_an_opaque_piece_percent": 50, "daylight_through_a_10_nm_film_percent": 29, "width_of_hyperbolic_range_eV": 0.0, "absorption_of_a_small_sphere_in_water_um2_per_um3": {"400 to 700 nm": 12, "700 to 1350 nm": 9.0}, "mean_interband_ε2_from_800_to_2500_nm": 9.9}, "ground_state": {"method": "r²SCAN", "program": "dft", "energy_above_hull_meV_per_atom": 123, "magnetic_order": "ferromagnetic"}, "notes_on_the_results": {"notes": ["The free electrons' plasma energy is 5.33 eV (5.4 across c and 5.1 along c). The mean ε₁ first rises through zero at 1.21 eV, but with an ε₂ of 12 that is too damped to count as a plasmon. The mean ε has no plasmon up to 24 eV.", "Up to 8 eV, the mean ε₂ of the transitions between bands has a local peak of 20 at 2.6 eV. It is already over 1 at 0.3 eV, the lowest energy that is looked at, so no onset is given.", "Between 0.5 and 5 eV, a small sphere of it in water absorbs with its most prominent peak at 3.84 eV, where its cross-section for each volume is 45 μm² per μm³ and ε is 0.44 + 6.3i. The sphere's plasmon needs ε₁ near −3.5 and a small ε₂.", "From 3.14 eV to 3.37 eV, ε₁ is negative for one polarisation and positive for another, and that is the widest of several such stretches. But to count as hyperbolic it has to be larger in size than ε₂ in both, and no such range is 0.05 eV wide. Within that stretch it comes nearest at 3.20 eV, where ε is 1.3 + 13i across c and −1.7 + 17i along c.", "The remaining notes are on the crystal's structure and ground state.", "Another structure of this formula, one from the Materials Project in space group P2_1, lies 86 meV per atom below the crystal."]}, "run_times": {"this_property": ["r²SCAN single point with independent-particle optics (4 atoms, 5,184 k-points, 1,296-point k-mesh for the optics, 45 bands, k·p interpolation between the k-points, spin-polarised): 70 s on 4 vCPUs (AMD EPYC)."]}}